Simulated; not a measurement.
{"formula": "AuAlS2", "space_group": "C2/c", "property": "electric field gradients and quadrupole couplings", "method": {"name": "r²SCAN+rVV10", "program": "dft", "known_error": "These runs use's own PAW data, which differ from the ground state's."}, "notes": ["The gradients are for atoms at rest. Vzz is the tensor's principal value of largest size. A coupling is the size of eQVzz/h, for the isotope's tabulated quadrupole moment Q (Stone, IAEA, INDC(NDS)-0833, 2021).", "Spin–orbit coupling is left out, which can move the gradients at and beside Au. In our tests it moved some heavy elements' by next to nothing, and Bi's in Bi₂Se₃ by over half.", "The remaining notes are on the crystal's structure and ground state.", "The gap in r²SCAN+rVV10 is typically 20 to 30% too narrow, by our tests.", "With spin–orbit coupling a gap in r²SCAN+rVV10 is usually too narrow, so it needn't be nearer the real one than the gap without."], "caution": "Some of these results are doubtful; see the notes after them.", "structure": {"cell": {"a": 7.744, "b": 10.237, "c": 5.894, "beta": 120.46}, "sites": [["Au", "4e", 0, 0.0834, 0.25], ["Al", "4e", 0, 0.4859, 0.25], ["S", "8f", 0.1714, 0.3758, 0.6325]], "relaxed_in": "r²SCAN+rVV10", "starting_structure": "a calculated one from the Alexandria database"}, "values": {"sites": {"Au": {"Vzz_1e21_V_per_m2": -45.9, "asymmetry": 0.11, "Vzz_axis": "towards a neighbouring S", "isotope": "197Au", "quadrupole_coupling_size_MHz": 607, "highest_NQR_line_MHz": 304}, "Al": {"Vzz_1e21_V_per_m2": -1.51, "asymmetry": 0.48, "isotope": "27Al", "quadrupole_coupling_size_MHz": 5.37, "highest_NQR_line_MHz": 1.55}, "S": {"Vzz_1e21_V_per_m2": 5.7, "asymmetry": 0.96, "isotope": "33S", "quadrupole_coupling_size_MHz": 9.56, "highest_NQR_line_MHz": 5.47}}}, "ground_state": {"method": "r²SCAN+rVV10", "program": "dft", "energy_above_hull_meV_per_atom": 159, "magnetic_order": "none"}, "notes_on_the_results": {"notes": ["By Löwdin's projections in the DFT code, Au's d orbitals hold 9.72 electrons, and dxy + dx²−y² − (dxz + dyz)/2 − dz² is +0.22, with z along the axis of Vzz. These counts move charge from anions to cations, so they compare only between sites with like neighbours, and to about 0.03 electron. A positive imbalance makes Vzz more positive, but uneven p orbitals, which aren't counted, often outweigh it.", "The gradient at Au is less sure than the known error says. Those of linear gold(I) were 11 to 38% too small, and those of square-planar gold(III) up to 1.9 mm/s off, most of all where the measured one is near zero.", "Where the asymmetry is near 1, Vzz's sign and axis say little.", "The remaining notes are on the crystal's structure and ground state.", "The crystal's relaxation began in space group P-1 with 8 atoms in the primitive cell, and ended within 0.03 Å of the higher symmetry of space group C2/c.", "The crystal lies 159 meV per atom above another structure of this formula, one from OQMD in space group R-3m."]}, "run_times": {"this_property": ["r²SCAN+rVV10 single point with electric field gradients (8 atoms, 210 k-points): 39 s on 4 vCPUs (Intel Xeon).", "r²SCAN+rVV10 single point (8 atoms, 210 k-points): 9 s on 16 vCPUs (Intel Xeon).", "Together these used 5.0 vCPU-minutes."]}}